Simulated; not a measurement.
{"title": "the first reaction of F₂ near the Ge–Ge chain bond of (*Ge)(*GeF)GeF₂, on Ge(110), with one F on each top Ge atom (after 1 F₂)", "sort": "an etchant's first reaction at a bond", "process": "chemical etching, by neutral molecules or atoms in a vacuum, with no ions, light or solvent", "equation": "the surface + F₂(g) → F (on the site's own Ge49 and its neighbour Ge57) + F (on the site's own Ge49), with the surface's Ge49–Ge57 (the named bond) parted", "notation": "A star marks an atom that is bound to the rest of the solid, a dot a dangling bond, and (g) one molecule or atom in the gas.", "surface": "Ge(110), with one F on each top Ge atom. It was made from the H-ended face, with F in place of each H. The surface had already been through (*Ge)(*GeF)₂GeF + F₂(g) → (*Ge)(*GeF)GeF₂ + *GeF₂. Each earlier step gave the lowest such product that a search found, whatever its barrier.", "molecules": ["F₂, fluorine"], "method": {"slab": "The slab was cut from the bulk crystal, with 5 atomic layers and an H-capped back. The lowest layer and its H are held. For this record DFT relaxed all but the 24 held atoms of the slab's 86 (Ge₆₀H₁₂F₁₄), in a periodic cell of 12.00 by 11.31 Å at 90° (1.36 nm²) that is 25 Å high. The cell's sides and the held atoms' places were set beforehand, with our DFT code, another plane-wave PAW code.", "dft": "Plane-wave PAW DFT in VASP 6.6.1, with a cutoff of 500 eV, a 2×2 mesh of k-points shifted from Γ by 0.5 and 0.5 of a step, Gaussian smearing of 0.01 eV and a dipole correction. Each gas is one molecule in a box, at the same cutoff. The PAW datasets are VASP's F_GW_new, Ge_GW, Ge_d and H_GW, whose projectors are applied in real space on slabs. Of an element's two, the one with the d shell as valence is for its atoms in the bonds that the search named, those that leave, those bound to N, O or F before the step, and a gas's. Structures were converged on r²SCAN+rVV10's own forces, to 0.045 eV/Å unless a doubt says otherwise, by our optimiser, in which a learned potential only chooses the next point. Each energy is then a single point from a fresh start, with its total moment held at a whole number. Where a closed shell on a slab had orbitals that polarise easily, or a narrow gap, a start with opposed moments was tried too, and a triplet if that won, if the gap was narrow or, in r²SCAN+rVV10, if one atom had filled and empty levels close together. A molecule with a small gap was tried at other total moments. Other methods began from r²SCAN+rVV10's moments, and on a slab kept an open shell's total. The lowest state is given, and that search can miss a lower one. The values in HSE06-D3(BJ), rev-vdW-DF2 and RPBE are such single points on r²SCAN+rVV10's structures, and not those methods' own minima or saddles. RPBE has no dispersion term, so can put a state that dispersion binds, as it does a large adsorbed molecule, far too high. Short launches in RPBE start each run, seed its spins, and print the charges of r²SCAN+rVV10's orbitals, which they then hold still. Their energies and forces, of which VASP can warn, aren't used. HSE06's exact exchange is on VASP's coarser grid (PRECFOCK = Fast), which by an estimate puts about 1% of such cases off by 0.02 to 0.05 eV, or over 10% of a small value.", "search": "Paths were searched with the potential PET-MAD (PET-MAD-S 1.6, learned from r²SCAN without spin), with D3(BJ) added. From 3 choices of reacting atoms it relaxed 112 poses with the bonds half made, tried to climb from 22 of them to saddles, and drove the bonds from 10 other starts, and found 10 paths, repeats included. The choices were of these sorts: end on; side on. 3 of the lowest paths were then tried in DFT. The record gives one that runs downhill from the gas if there is one, and otherwise the lowest, preferring those without side reactions. Each saddle has a negative curvature in DFT, and was followed down on both sides. A lower path, or another reaction altogether, may exist. Any barrier between the gas and the path's start wasn't searched for in DFT. Beside those counts, a second search from 40 new starts, with another learned potential, offered DFT no further path. Paths that begin after some other reaction were refused. DFT also relaxed an adsorbed form that an earlier search had met on this surface, for this step or another. That didn't give this record's adsorbed state.", "zero_point_terms": "They are harmonic, from the vibrations of 10 atoms at and around the reacting bonds, with all the others held. DFT's are from central differences of 0.03 Å, which soften the turning of an X–H, so that a free H₂'s or HF's reads up to about 200i cm⁻¹. "}, "known_errors": ["Where 17 saddles from the same search were set against experiments, mostly for small molecules on silicon and metals, r²SCAN+rVV10's energy from the gas was off by 0.38 eV on average (70% of their mean size), and too low in 16. Against seven measured activation energies of eliminations from silanes, halodisilanes and germanes in the gas, r²SCAN+rVV10 with zero-point terms was off by 0.18 eV on average (8%), and missed our mark on the changes between like reactions (0.28 eV off, or about 100% of their mean size). On those molecules ωB97M-V (7%) and CCSD(T) (5%) met our marks. The highest step of one atom's removal didn't predict the measured activation energies of eight whole etches of Si and SiO₂, and missed our mark. Three of those, all by halogens or their atoms, had a stage for which no path to a stable product was found, and the other five were off by 0.8 eV on average (about 80%). These checks, and any counts of repeated searches, are from calculations in our DFT code, another code. The quickest 26 of 28 steps that were searched afresh in both codes had the same sort of outcome, though in one a search found only a part of the path. Their r²SCAN+rVV10 barriers and other energies differed by a mean 0.018 eV (under 2%), and by at most 0.05 eV but for two reaction energies (0.13 and 0.28 eV), whose searches probably found different products. The other 2 weren't compared.", "In a random 44 steps with a whole barrier, a harder search from another seed moved that by a mean 0.04 eV (3%), and lowered no highest saddle by over 0.05 eV, but in two it found only a barrier 0.3 or 0.5 eV (5 or 48%) higher. Of eight with a partial or stray path, it lowered one by 1.05 eV (75% of those barriers' mean). Of 11 with no barrier, it gave a saddle in one. ", "Energies are electronic ones, extrapolated to no smearing, with no zero-point, thermal or entropy terms and no spin–orbit coupling. They hold for this slab and coverage, and the slab's size wasn't varied for this case.", "A surface that earlier steps prepared may not be in its lowest form. ", "Only this bond was searched, so the etchant may react more easily at another. ", "An earlier step can leave the site far uphill, by up to 4 eV on diamond and SiC and about 1 eV on H-ended (110) faces of Si and Ge. The next step can relieve that strain, which may then be half or more of its reaction energy."], "reacting_bonds": {"mechanism_searched": "A search for the cleavage of just this bond found no path from the whole etchant and surface. So this one asked only for one F–F bond's parting beside it, and the equation tells what followed. A further try then did find a path for that cleavage, which has a record of its own.", "how_the_search_began": "side on", "bonds_to_break": ["F87–F88"], "pairs_that_the_search_drew_together": ["Ge49–F87", "Ge57–F88"], "bonds_free_to_break_or_stay": ["Ge49–Ge57"]}, "outcome": "One saddle was found on the path.", "values": [{"quantity": "barrier", "definition": "The energy of the saddle less that of the path's start.", "eV": {"r²SCAN+rVV10": 0.07, "HSE06-D3(BJ)": 0.14, "rev-vdW-DF2": -0.01, "RPBE": -0.01}, "agreement": "The slab's 3 methods with dispersion lie on both sides of zero, and span 0.15 eV.", "zero_point_term_to_add_eV": {"r²SCAN+rVV10": -0.03}}, {"quantity": "saddle's energy from the gas", "definition": "The energy of the saddle less that of the reactants apart. It's negative where the saddle lies below the gas's level.", "eV": {"r²SCAN+rVV10": -0.14, "HSE06-D3(BJ)": 0.09, "rev-vdW-DF2": -0.13, "RPBE": 0.14}, "agreement": "The slab's 3 methods with dispersion disagree on the sign, and span 0.23 eV, or 164% of r²SCAN+rVV10's value. RPBE, without dispersion, has the opposite sign to r²SCAN+rVV10.", "zero_point_term_to_add_eV": {"r²SCAN+rVV10": -0.01}}, {"quantity": "reverse barrier", "definition": "The energy of the saddle less that of the path's end.", "eV": {"r²SCAN+rVV10": 5.92, "HSE06-D3(BJ)": 5.75, "rev-vdW-DF2": 5.52, "RPBE": 4.84}, "agreement": "The slab's 3 methods with dispersion span 0.40 eV, or 7% of r²SCAN+rVV10's value.", "zero_point_term_to_add_eV": {"r²SCAN+rVV10": -0.06}}, {"quantity": "largest rise", "definition": "Each method's own largest rise from one state to a later one, between the reactants and the products, among the states that it calculated. In r²SCAN+rVV10 it's from the path's start to the saddle.", "eV": {"r²SCAN+rVV10": 0.07, "HSE06-D3(BJ)": 0.14, "rev-vdW-DF2": 0.0, "RPBE": 0.15}, "agreement": "The slab's 3 methods with dispersion span 0.14 eV.", "zero_point_term_to_add_eV": {"r²SCAN+rVV10": -0.03}}, {"quantity": "adsorption energy", "definition": "The energy of the path's start less that of the reactants apart. It's negative where the gas binds, before it reacts. Only places near the reacting sites were searched.", "eV": {"r²SCAN+rVV10": -0.21, "HSE06-D3(BJ)": -0.04, "rev-vdW-DF2": -0.12, "RPBE": 0.15}, "agreement": "The slab's 3 methods with dispersion agree on the sign, and span 0.17 eV, or 81% of r²SCAN+rVV10's value. RPBE, without dispersion, has the opposite sign to r²SCAN+rVV10.", "zero_point_term_to_add_eV": {"r²SCAN+rVV10": 0.02}}, {"quantity": "reaction energy", "definition": "The energy of the path's end less that of the reactants apart. It's negative where the step releases energy. The product is the minimum in which this path ends, and may not be the lowest.", "eV": {"r²SCAN+rVV10": -6.06, "HSE06-D3(BJ)": -5.65, "rev-vdW-DF2": -5.64, "RPBE": -4.7}, "agreement": "The slab's 3 methods with dispersion agree on the sign, and span 0.42 eV, or 7% of r²SCAN+rVV10's value. RPBE, without dispersion, has the same sign as r²SCAN+rVV10.", "zero_point_term_to_add_eV": {"r²SCAN+rVV10": 0.05}}], "rate_constants": {"about": "log₁₀ of rates in s⁻¹ over one saddle at one site, by harmonic transition-state theory. Each takes its method's energies, and r²SCAN+rVV10's quantum vibrations of the atoms that the zero-point terms cover, with those under 50 cm⁻¹ raised to that. The spread is that of the methods with dispersion. It isn't the whole error, since tunnelling, other paths, anharmonic motion and the other atoms' entropy are left out. None is given where a barrier is too low for the theory, or from a molecule that the method binds by under 3kT. They haven't been checked against measurements, and aren't rates of growth or etching.", "tables": [{"of": "From the gas over the saddle. It's for a free site and an ideal gas at 1 Torr, and holds while adsorbed molecules mostly desorb again. None is given where they would mostly fill the site.", "rates": [{"celsius": 25, "log10_per_second": {"r²SCAN+rVV10": null, "HSE06-D3(BJ)": 1.8, "rev-vdW-DF2": null, "RPBE": 1.0}}, {"celsius": 250, "log10_per_second": {"r²SCAN+rVV10": null, "HSE06-D3(BJ)": 2.7, "rev-vdW-DF2": 4.8, "RPBE": 2.2}}, {"celsius": 600, "log10_per_second": {"r²SCAN+rVV10": 4.7, "HSE06-D3(BJ)": 3.3, "rev-vdW-DF2": 4.6, "RPBE": 3.1}, "spread_in_decades": 1.4}]}, {"of": "From the path's start over the saddle. The molecule can desorb instead, so this doesn't rank gases by how readily they react.", "rates": [{"celsius": 25, "log10_per_second": {"r²SCAN+rVV10": 11.6, "HSE06-D3(BJ)": null, "rev-vdW-DF2": null, "RPBE": null}}, {"celsius": 250, "log10_per_second": {"r²SCAN+rVV10": 12.0, "HSE06-D3(BJ)": null, "rev-vdW-DF2": null, "RPBE": null}}]}, {"of": "Backwards from the path's end over the saddle. ", "rates": [{"celsius": 25, "log10_per_second": {"r²SCAN+rVV10": -85.0, "HSE06-D3(BJ)": -82.0, "rev-vdW-DF2": -78.1, "RPBE": -66.7}, "spread_in_decades": 6.9}, {"celsius": 250, "log10_per_second": {"r²SCAN+rVV10": -42.0, "HSE06-D3(BJ)": -40.3, "rev-vdW-DF2": -38.1, "RPBE": -31.6}, "spread_in_decades": 3.9}, {"celsius": 600, "log10_per_second": {"r²SCAN+rVV10": -19.2, "HSE06-D3(BJ)": -18.2, "rev-vdW-DF2": -16.8, "RPBE": -12.9}, "spread_in_decades": 2.4}]}]}, "notes": ["Where two minima follow each other on the path, the saddle between them wasn't located. They can differ in conformation or in bonding.", "In the potential, 5 of the 10 paths that were found reached the product with no saddle."], "states": {"about": "All of these are r²SCAN+rVV10's, unless a key names another method. An atom's number is its place in the cell, and a bonded neighbour is any atom within about 1.3 times the sum of the covalent radii, which at a saddle can be a mere contact. Energies count from the surface before the step, with any arriving gas far away. An imaginary wavenumber is from DFT's curvature along a direction that the optimiser's model gave, so its size is roughly a lower limit. A slab's gap and edges are those of the whole thin slab at its k-points, surface states and underside included, so they aren't the material's own. Those points omit Γ, so they can overstate even the slab's gap, and serve only to compare states. Where a molecule has no bound empty level, its LUMO is a state of its box. The dipole is the whole cell's, and is positive where its positive end is on top. Bader's charges are left out where their basins were doubtful, and on a slab with covalent bonds between like atoms, where their signs can mislead. Hirshfeld's are on another scale, and are usually several times smaller. ", "in_order": [{"state": "the surface before the step", "is": "a minimum", "lengths_Å": {"Ge49–Ge57": 2.45}, "bonded_neighbours_Å": {"Ge49": "F73 1.74, F85 1.75, Ge45 2.43, Ge57 2.45", "Ge57": "F81 1.73, Ge51 2.45, Ge49 2.45, Ge40 2.46"}, "hirshfeld_charges_e": {"Ge49": 0.34, "Ge57": 0.23}, "gap_eV": {"r²SCAN+rVV10": 2.01, "HSE06-D3(BJ)": 2.37}, "band_edges_from_the_vacuum_eV": {"r²SCAN+rVV10": {"highest_filled": -7.64, "lowest_empty": -5.64}, "HSE06-D3(BJ)": {"highest_filled": -7.9, "lowest_empty": -5.53}}, "dipole_e_Å": -2.02}, {"state": "the arriving gas", "is": "a molecule of F₂", "lengths_Å": {"F87–F88": 1.4}, "bonded_neighbours_Å": {"F87": "F88 1.40", "F88": "F87 1.40"}, "hirshfeld_charges_e": {"F87": 0.0, "F88": 0.0}, "homo_lumo_gap_eV": {"r²SCAN+rVV10": 4.66, "HSE06-D3(BJ)": 7.13}}, {"state": "the path's start", "is": "a minimum", "energy_eV": -0.21, "lengths_Å": {"F87–F88": 1.4, "Ge49–F87": 3.01, "Ge57–F88": 3.22, "Ge49–Ge57": 2.46}, "bonded_neighbours_Å": {"Ge49": "F73 1.74, F85 1.75, Ge45 2.43, Ge57 2.46", "Ge57": "F81 1.73, Ge51 2.45, Ge49 2.46, Ge40 2.46", "F87": "F88 1.40", "F88": "F87 1.40"}, "hirshfeld_charges_e": {"Ge49": 0.32, "Ge57": 0.21, "F87": 0.04, "F88": 0.04}, "gap_eV": {"r²SCAN+rVV10": 1.46, "HSE06-D3(BJ)": 2.37}, "dipole_e_Å": -1.96}, {"state": "intermediate 1", "is": "a minimum", "energy_eV": -0.19, "lengths_Å": {"F87–F88": 1.4, "Ge49–F87": 3.63, "Ge57–F88": 3.16, "Ge49–Ge57": 2.45}}, {"state": "the saddle", "is": "a saddle", "energy_eV": -0.14, "lengths_Å": {"F87–F88": 1.44, "Ge49–F87": 3.65, "Ge57–F88": 2.85, "Ge49–Ge57": 2.48}, "bonded_neighbours_Å": {"Ge49": "F85 1.74, F73 1.75, Ge45 2.46, Ge57 2.48", "Ge57": "F81 1.73, Ge51 2.44, Ge40 2.46, Ge49 2.48", "F87": "F88 1.44", "F88": "F87 1.44"}, "hirshfeld_charges_e": {"Ge49": 0.33, "Ge57": 0.21, "F87": 0.02, "F88": 0.02}, "gap_eV": {"r²SCAN+rVV10": 1.05, "HSE06-D3(BJ)": 1.92}, "dipole_e_Å": -2.0}, {"state": "the path's end", "is": "a minimum", "energy_eV": -6.06, "lengths_Å": {"F87–F88": 2.53, "Ge49–F87": 1.72, "Ge57–F88": 1.9, "Ge49–Ge57": 3.62}, "bonded_neighbours_Å": {"Ge49": "F87 1.72, F73 1.75, F85 1.85, F88 1.99, F86 2.30, Ge45 2.44", "Ge57": "F81 1.71, F88 1.90, Ge51 2.44, Ge40 2.50", "F87": "Ge49 1.72", "F88": "Ge57 1.90, Ge49 1.99"}, "hirshfeld_charges_e": {"Ge49": 0.47, "Ge57": 0.38, "F87": -0.21, "F88": -0.15}, "gap_eV": {"r²SCAN+rVV10": 1.98, "HSE06-D3(BJ)": 2.35}, "dipole_e_Å": -2.02, "other_bonds_since_the_reactants": "Ge49–F88 and Ge53–F85 formed"}]}, "structures": {"about": "Positions in Å of the reacting groups and the atoms that hold them, with the vacuum along +z. The minima and saddles are r²SCAN+rVV10's. The slab is periodic in its plane, so two bonded atoms may be printed a cell apart.", "the path's start": "Ge40 7.98 4.22 13.24; Ge45 6.01 -0.07 13.13; Ge49 6.32 1.03 15.28; Ge51 9.98 1.45 15.26; Ge57 7.97 2.85 15.29; F73 7.17 -0.26 16.09; F81 7.98 3.96 16.61; F85 4.78 0.86 16.10; F86 5.20 3.37 16.14; F87 6.67 1.81 18.17; F88 8.03 1.47 18.20", "the saddle": "Ge40 7.97 4.21 13.22; Ge45 6.01 -0.03 13.19; Ge49 6.35 1.03 15.38; Ge51 10.02 1.46 15.27; Ge57 8.02 2.86 15.28; F73 7.23 -0.33 16.04; F81 8.06 4.08 16.52; F85 4.84 0.82 16.23; F86 5.27 3.33 16.04; F87 7.02 1.04 18.97; F88 7.08 1.79 17.75", "the path's end": "Ge40 7.95 4.23 13.29; Ge45 5.97 -0.16 13.25; Ge49 5.78 0.43 15.61; Ge51 10.40 1.45 15.25; Ge57 8.43 2.90 15.35; F73 6.20 -1.13 16.29; F81 7.75 3.60 16.75; F85 3.97 0.11 15.63; F86 5.57 2.54 14.71; F87 5.59 1.42 17.00; F88 7.63 1.18 15.51"}, "run_times": ["r²SCAN+rVV10 relaxation in VASP, with the learned potential PET-MAD choosing the steps (84 atoms): 1,266 s on 16 vCPUs (AMD EPYC).", "r²SCAN+rVV10 single point in VASP, after a rough start in RPBE, 23 runs (84 to 88 atoms): 346 to 1,301 s each on 32 vCPUs (AMD EPYC, Intel Xeon).", "search for the lowest product with the learned potential PET-MAD and D3(BJ), 2 runs (86 to 88 atoms): 151 to 182 s each on 16 vCPUs (AMD EPYC, Intel Xeon).", "r²SCAN+rVV10 relaxation in VASP, with the learned potential PET-MAD choosing the steps, 15 runs (84 to 88 atoms): 626 to 2,105 s each on 32 vCPUs (AMD EPYC, Intel Xeon).", "r²SCAN+rVV10 relaxation of a molecule in VASP, with the learned potential PET-MAD choosing the steps (2 atoms): 123 s on 8 vCPUs (AMD EPYC).", "r²SCAN+rVV10 single point of a molecule in VASP, after a rough start in RPBE (2 atoms): 95 s on 8 vCPUs (AMD EPYC).", "relaxations with the learned potential PET-MAD and D3(BJ) (86 atoms): 200 s on 8 vCPUs (AMD EPYC).", "search for the step's paths with the learned potential PET-MAD and D3(BJ), 2 runs (88 atoms): 1,342 to 4,640 s each on 16 vCPUs (AMD EPYC).", "starts for a second search with the learned potential PET-MAD and D3(BJ), 2 runs (88 atoms): 230 to 232 s each on 8 vCPUs (AMD EPYC, Intel Xeon).", "searches for saddles and their ends with a learned potential, and not DFT, 2 runs (88 atoms): 82 to 146 s each on one shared H100.", "rev-vdW-DF2 single point of a molecule in VASP, after a rough start in RPBE (2 atoms): 82 s on 8 vCPUs (AMD EPYC).", "RPBE single point of a molecule in VASP, after a rough start in RPBE (2 atoms): 48 s on 8 vCPUs (AMD EPYC).", "HSE06-D3(BJ) single point of a molecule in VASP, after a rough start in RPBE (2 atoms): 30 s on 8 vCPUs (AMD EPYC).", "rev-vdW-DF2 single point in VASP, after a rough start in RPBE, 3 runs (86 to 88 atoms): 363 to 575 s each on 16 vCPUs (AMD EPYC, Intel Xeon).", "RPBE single point in VASP, after a rough start in RPBE, 3 runs (86 to 88 atoms): 266 to 338 s each on 16 vCPUs (AMD EPYC, Intel Xeon).", "HSE06-D3(BJ) single point in VASP, after a rough start in RPBE, 11 runs (86 to 88 atoms): 2,181 to 4,582 s each on 32 vCPUs (AMD EPYC, Intel Xeon).", "r²SCAN+rVV10 force constants by finite differences in VASP, 10 runs (86 to 88 atoms): 5,742 to 10,214 s each on 32 vCPUs (AMD EPYC, Intel Xeon).", "r²SCAN+rVV10 force constants by finite differences in VASP (2 atoms): 323 s on 8 vCPUs (AMD EPYC).", "r²SCAN+rVV10 search for saddles and their ends in VASP, with the learned potential PET-MAD choosing the steps (88 atoms): 32,244 s on 32 vCPUs (Intel Xeon).", "rev-vdW-DF2 single point in VASP, after a rough start in RPBE, 8 runs (86 to 88 atoms): 184 to 759 s each on 32 vCPUs (AMD EPYC, Intel Xeon).", "RPBE single point in VASP, after a rough start in RPBE, 8 runs (86 to 88 atoms): 198 to 538 s each on 32 vCPUs (AMD EPYC, Intel Xeon).", "search for open lines to the bond with the learned potential PET-MAD and D3(BJ) (88 atoms): 583 s on 16 vCPUs (AMD EPYC).", "r²SCAN+rVV10 search for a direct attack in VASP, with the learned potential PET-MAD choosing the steps, 3 runs (88 atoms): 7,041 to 25,267 s each on 32 vCPUs (AMD EPYC, Intel Xeon).", "first guesses at the step's saddles with the learned potential PET-MAD and D3(BJ) (88 atoms): 164 s on 16 vCPUs (Intel Xeon).", "relaxations with a learned potential, and not DFT (88 atoms): 40 s on one shared H100.", "checks of the proposed structures with the learned potential PET-MAD and D3(BJ) (88 atoms): 13 s on 8 vCPUs (Intel Xeon).", "search for an intact product with the learned potential PET-MAD and D3(BJ) (88 atoms): 297 s on 16 vCPUs (AMD EPYC)."]}